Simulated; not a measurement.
{"formula": "Zr4Ru3Zn", "space_group": "Pmmm", "property": "plasma frequency and Fermi velocity", "method": {"name": "r²SCAN", "program": "The DFT code and BoltzTraP2 26.3.1", "known_error": "In our tests on 28 metals, its plasma frequencies missed the measured ones by 13% in the median and were mostly too high, most of all in the magnets Fe and FeSn, at 1.7 and 2.6 times the measured."}, "notes": ["BoltzTraP2 interpolated the bands from 249 irreducible k-points. The sums over the Fermi surface are at 300 K, without spin–orbit coupling. The plasma frequency is Drude's, unscreened. All electrons are taken to have one mean free path λ, which isn't calculated. Correlations that make electrons heavier are left out."], "structure": {"cell": {"a": 3.27, "b": 4.63, "c": 9.288}, "sites": [["Zr", "1a", 0, 0, 0], ["Zr", "1c", 0, 0, 0.5], ["Zr", "2r", 0, 0.5, 0.2459], ["Ru", "1f", 0.5, 0.5, 0], ["Ru", "2s", 0.5, 0, 0.2492], ["Zn", "1h", 0.5, 0.5, 0.5]], "relaxed_in": "r²SCAN", "starting_structure": "a calculated one from the Alexandria database"}, "values": {"plasma_frequency_eV": 3.9, "rms_fermi_velocity_1e5_m_per_s": 5.99, "resistivity_times_mean_free_path_1e-16_ohm_m2": 19.6, "lowest_plasma_frequency_eV": 3.17, "highest_plasma_frequency_eV": 4.42, "resistivity_times_mean_free_path_along_best_axis_1e-16_ohm_m2": 15.8, "resistivity_times_mean_free_path_along_worst_axis_1e-16_ohm_m2": 28.8}, "ground_state": {"method": "r²SCAN", "program": "dft", "energy_above_hull_meV_per_atom": 24, "magnetic_order": "none"}, "notes_on_the_results": {"notes": ["The plasma frequency is 4.42 eV along a, 4.02 along b and 3.17 along c, with a root mean square of 3.90. On their own k-mesh, these sums have 0.29 states per eV and atom at the Fermi level.", "The resistivity times λ is 15.8 × 10⁻¹⁶ Ω m² along a, 18.2 along b and 28.8 along c, with a harmonic mean of 19.6."]}, "run_times": {"this_property": ["r²SCAN single point with band energies (8 atoms, 288 k-points, bands at 107 k-points): 17 s on 4 vCPUs (AMD EPYC).", "r²SCAN single point with band energies, 2 runs (8 atoms, 288 k-points): 10 s (bands at 249 k-points) and 12 s (bands at 320 k-points) on 16 vCPUs (AMD EPYC).", "BoltzTraP2, band interpolation and Boltzmann transport, 2 runs (8 atoms, 8 bands): 4 s (249 irreducible k-points) and 6 s (107 irreducible k-points) on 4 vCPUs (AMD EPYC).", "Together these used 7.7 vCPU-minutes."]}}